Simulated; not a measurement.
{"formula": "Sc2Mg2Ir4B", "space_group": "I4/mmm", "property": "Mössbauer parameters", "of": {"nucleus": "193Ir"}, "method": {"name": "r²SCAN", "program": "dft", "known_error": "These runs use's own PAW data, which differ from the ground state's."}, "notes": ["Spin–orbit coupling is left out, which can move the gradients at and beside Ir. In our tests it moved some heavy elements' by next to nothing, and Bi's in Bi₂Se₃ by over half."], "values": {"sites": {"Ir": {"isomer_shift_mm_per_s": 0.56, "quadrupole_splitting_mm_per_s": 5.13, "Vzz_1e21_V_per_m2": 33.2, "asymmetry": 0.14, "Vzz_axis": "along c"}}}, "structure": {"cell": {"a": 6.021, "c": 7.531}, "sites": [["Sc", "4d", 0, 0.5, 0.25], ["Mg", "4e", 0, 0, 0.3], ["Ir", "8h", 0.2414, 0.2414, 0], ["B", "2a", 0, 0, 0]], "relaxed_in": "r²SCAN", "starting_structure": "a calculated one from the Alexandria database"}, "ground_state": {"method": "r²SCAN", "program": "dft", "energy_above_hull_meV_per_atom": 76, "magnetic_order": "none"}, "notes_on_the_results": {"notes": ["The parameters are for atoms at rest. Velocities are for the γ ray of 73 keV. The splitting has the sign of eQVzz, for the ground level's tabulated quadrupole moment Q of +751 mb (Stone, IAEA, INDC(NDS)-0833, 2021).", "By Löwdin's projections in the DFT code, Ir's d orbitals hold 8.22 electrons, and dxy + dx²−y² − (dxz + dyz)/2 − dz² is −0.22, with z along the axis of Vzz. These counts move charge from anions to cations, so they compare only between sites with like neighbours, and to about 0.03 electron. A positive imbalance makes Vzz more positive, but uneven p orbitals, which aren't counted, often outweigh it.", "The isomer shift is against Ir metal, from the density at the nucleus by a straight line that is fitted to the measured shifts of 7 sites. So few sites make the known error itself unsure, and five of them are complex ions, which we calculated in salts of our own choice."]}, "run_times": {"this_property": ["r²SCAN single point with electric field gradients (9 atoms, 15×15×15 k-mesh): 98 s on 4 vCPUs (Intel Xeon).", "r²SCAN single point with electric field gradients on a coarser k-mesh as a check (9 atoms, 11×11×11 k-mesh): 30 s on 4 vCPUs (Intel Xeon).", "r²SCAN single point (9 atoms, 9×9×9 k-mesh): 19 s on 4 vCPUs (Intel Xeon).", "Together these used 9.8 vCPU-minutes."]}}